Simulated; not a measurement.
{"material": "amorphous SiO₂/largely crystalline HfO₂ with an oxide layer of 75% V and 25% Mg", "family": "dipole layers between amorphous silica and largely crystalline hafnia", "design": {"dopant": "Mg", "codopant": "V", "share": 75}, "added_cations_1e14_per_cm2": {"Mg": 1.81, "V": 5.44}, "method": "Learned potentials made this structure. NEP89 quenched the two films, and PET-MAD relaxed them, and then, with every mass set to 25 u, melted the middle of the stack at 5000 K, held it at 3200 K for 4.5 ps, cooled it to 1400 K in 9 ps and then to 100 K, and relaxed it. r²SCAN at 500 eV (PAW, Γ point, dipole correction) then relaxed it for up to 12 steps, towards 0.12 eV/Å. Atoms tagged 0 stayed where the potentials put them, and those tagged 2 moved as one body. The undoped stacks' and crystalline oxides' values were calculated beforehand in the DFT code, with the same PAW files. A threshold shift is the vacuum step of a blank, which is the same stack with a layer of HfO₂, less this stack's.", "check_against_measurements": "This method missed its check: for six elements, differences between mean shifts were 0.32 V off, where 0.25 was allowed and predicting no change gives 0.44. That supports a large change's direction, and not its size. The other quantities are unchecked. No measured shift was compared for V.", "limits": "There is no silicon channel, gate metal or fixed charge, and the layer was put at the interface by hand. The potentials have no explicit long-range electrostatics. PET-MAD's energies favour large dipoles more than r²SCAN's do, so it probably exaggerates differences between layers. The slab's free faces can set its gap. The melt's height is fixed by an assumed volume for each oxide, which the added thickness mostly repeats.", "note": "This is one small glass. Its step scatters from glass to glass by 0.6 to 1.2 V, depending on the layer, so only the mean of many is a prediction. A state's shares are as the DFT code divides it among the atoms, and another division would give other shares.", "zero_of_the_shifts": "The blank only adds HfO₂ to HfO₂, which should shift nothing, yet its vacuum step lies 0.26 ± 0.05 V from that of the stack with no layer, for an unknown cause. So the zero of these shifts is unsure by about that much, and those from the blank were mostly more negative than the measured ones. This layer's mean shift is negative from the blank and positive from the stack with no layer, so the calculation doesn't show which way it moves a threshold.", "threshold_shift_of_all_cells_V": {"mean": -0.154, "standard_error": 0.07, "cells": 122, "mean_from_the_stack_with_no_layer": 0.121}, "r2SCAN": {"vacuum_step_hafnia_less_silica_eV": -0.208, "slab_gap_eV": 2.186, "highest_filled_state_shares": {"O": 0.95, "Si": 0.0, "Hf": 0.04, "V": 0.0, "Mg": 0.0}, "lowest_empty_state_shares": {"O": 0.27, "Si": 0.01, "Hf": 0.01, "V": 0.71, "Mg": 0.0}, "threshold_shift_V": -1.214, "largest_force_left_eV_per_angstrom": 0.088, "dopants": {"Mg": {"effective_coordination_number": 4.49, "oxygen_bond_angstrom": 1.981, "share_of_its_oxygens_on_Si": 0.2, "share_of_its_oxygens_on_Hf": 0.7}, "V": {"effective_coordination_number": 3.81, "oxygen_bond_angstrom": 1.72, "share_of_its_oxygens_on_Si": 0.17, "share_of_its_oxygens_on_Hf": 0.61}}, "Si_O_Si_bridges": 46, "oxygens_on_one_Si": 4, "O_O_bonds": 0}, "structure_from_the_learned_potentials": {"cell_angstrom": [10.5, 10.5, 30.0], "elements": "O O Si O O O O O O Si Si O Si Si Si O O O Si O O O Si O O O Si Si O O Si O O O Si O Si O O Si O O O O O Si O Si O Si Si O O Si Si Si O O O O O Si O O O O Si Si O O O O Hf Hf O Hf O O Hf O Hf O O Hf Hf O Hf O Hf O O O O O O Hf O O O O O Hf O Hf O O Hf Hf O O Hf O O O O O O O O O Hf O O O O Hf O O Hf Hf Hf O O Hf O Hf Hf O O O O O Hf O V O O O O O O O O O V O O V O O O O O Mg V V O V Mg", "tags": "1000010001111101010001000001111010010001110111011001110010010001001010101112121211112221212222111111221111212121222121221211221211112222222211221111111111111111111111111", "positions_angstrom": [[5.457, 4.196, 10.471], [2.27, 1.735, 8.669], [4.449, 5.534, 6.471], [8.019, 7.15, 5.479], [8.524, 3.012, 6.703], [0.032, 5.182, 10.783], [5.318, 6.712, 5.73], [0.569, 9.319, 8.919], [6.514, 10.289, 7.969], [2.923, 0.804, 9.846], [2.399, 7.643, 12.091], [5.846, 8.636, 10.074], [0.993, 2.037, 11.959], [1.911, 10.329, 13.567], [6.81, 8.898, 8.786], [7.698, 5.188, 16.256], [5.598, 1.404, 6.106], [8.33, 9.039, 9.4], [6.651, 0.181, 6.371], [6.735, 7.722, 7.677], [9.37, 0.597, 8.122], [5.305, 4.092, 15.244], [8.494, 4.187, 7.816], [1.124, 5.967, 8.594], [9.398, 8.479, 7.17], [2.342, 7.92, 7.448], [1.857, 1.486, 7.081], [9.591, 3.897, 10.46], [4.253, 1.099, 10.764], [7.376, 9.878, 15.209], [5.163, 3.831, 13.668], [7.057, 4.287, 8.516], [2.088, 6.247, 12.995], [2.818, 5.676, 6.377], [5.484, 4.293, 8.861], [1.83, 3.362, 12.506], [4.62, 2.615, 6.604], [8.17, 0.663, 5.934], [8.886, 5.684, 7.4], [5.619, 7.809, 11.465], [1.742, 8.856, 12.896], [6.391, 6.397, 11.259], [1.88, 10.378, 6.849], [8.128, 4.331, 10.967], [1.75, 1.039, 10.938], [1.322, 5.918, 10.161], [4.791, 5.529, 8.067], [2.585, 4.768, 12.317], [6.289, 8.393, 12.811], [1.972, 9.331, 8.083], [1.638, 6.504, 7.128], [10.141, 2.617, 11.288], [0.827, 1.001, 13.184], [6.662, 4.82, 11.398], [9.27, 1.555, 6.799], [6.573, 7.714, 6.057], [1.553, 7.414, 10.729], [0.367, 1.914, 6.522], [4.869, 4.063, 5.872], [8.568, 9.906, 12.789], [4.868, 2.918, 8.205], [9.285, 6.987, 6.517], [3.149, 9.836, 9.075], [4.593, 2.449, 13.144], [9.59, 3.572, 8.844], [6.321, 9.27, 5.584], [4.595, 1.027, 12.382], [9.541, 9.507, 8.426], [3.996, 7.715, 11.774], [3.066, 2.214, 6.284], [2.622, 5.07, 10.719], [0.346, 6.641, 6.126], [4.766, 4.223, 20.4], [8.465, 4.034, 20.446], [10.253, 2.998, 20.646], [3.037, 0.619, 22.984], [6.625, 0.413, 20.848], [8.286, 9.711, 22.505], [6.479, 1.638, 19.185], [6.535, 7.306, 24.518], [10.165, 1.561, 19.161], [7.844, 0.017, 18.522], [6.148, 5.726, 20.805], [1.132, 4.262, 16.867], [10.036, 5.866, 22.995], [3.032, 4.492, 24.469], [8.29, 3.202, 24.092], [8.411, 8.04, 18.741], [4.788, 8.454, 24.089], [6.459, 7.965, 17.22], [1.288, 6.983, 22.703], [4.785, 1.737, 22.698], [4.787, 6.985, 22.701], [3.034, 9.743, 24.452], [1.338, 0.307, 19.276], [8.244, 9.459, 20.369], [2.899, 7.356, 17.265], [1.164, 2.957, 18.572], [10.323, 5.196, 15.223], [2.624, 4.736, 15.906], [10.035, 7.305, 24.518], [3.036, 5.866, 22.995], [2.959, 3.0, 20.629], [1.396, 4.271, 20.372], [4.808, 0.214, 18.954], [10.27, 0.485, 17.222], [6.536, 5.869, 22.992], [3.124, 1.455, 19.23], [10.04, 2.052, 24.512], [8.157, 5.502, 19.188], [8.286, 8.456, 24.09], [10.186, 5.651, 17.652], [8.291, 4.461, 22.512], [1.29, 1.736, 22.693], [1.282, 9.708, 22.505], [6.558, 3.15, 20.609], [6.539, 9.748, 24.461], [9.799, 0.377, 20.77], [4.792, 9.709, 22.506], [10.041, 4.495, 24.47], [1.164, 9.266, 20.493], [3.036, 2.049, 24.518], [2.068, 5.321, 18.628], [8.397, 2.527, 19.007], [4.782, 4.459, 22.513], [4.786, 3.202, 24.094], [2.942, 8.263, 20.465], [6.537, 4.495, 24.463], [4.705, 9.32, 20.397], [6.64, 6.832, 19.117], [8.028, 9.154, 16.983], [6.529, 8.338, 20.516], [8.285, 6.985, 22.701], [10.038, 0.617, 22.985], [6.536, 2.055, 24.515], [1.287, 8.452, 24.09], [6.536, 0.62, 22.987], [3.039, 7.303, 24.521], [10.036, 9.746, 24.46], [8.288, 1.736, 22.699], [3.197, 0.285, 20.924], [3.122, 5.604, 20.797], [1.289, 3.201, 24.091], [1.287, 4.457, 22.51], [2.684, 6.988, 18.923], [1.116, 7.719, 19.017], [4.616, 7.636, 18.887], [0.752, 2.523, 15.804], [6.506, 4.288, 12.916], [4.374, 9.565, 16.449], [3.435, 0.208, 13.157], [9.194, 7.698, 16.048], [4.724, 2.735, 18.932], [1.616, 10.189, 15.142], [4.625, 8.048, 16.791], [6.652, 2.776, 17.172], [10.193, 5.5, 20.836], [1.163, 0.954, 16.313], [6.097, 0.518, 12.636], [9.907, 8.344, 20.764], [4.664, 7.22, 15.316], [3.977, 4.856, 13.17], [2.564, 1.16, 17.197], [9.818, 6.8, 19.407], [7.146, 9.814, 13.457], [9.298, 5.999, 16.235], [5.585, 5.144, 18.103], [6.266, 4.295, 16.75], [3.308, 6.03, 14.784]]}, "structure_after_r2SCAN": {"cell_angstrom": [10.5, 10.5, 30.0], "elements": "O O Si O O O O O O Si Si O Si Si Si O O O Si O O O Si O O O Si Si O O Si O O O Si O Si O O Si O O O O O Si O Si O Si Si O O Si Si Si O O O O O Si O O O O Si Si O O O O Hf Hf O Hf O O Hf O Hf O O Hf Hf O Hf O Hf O O O O O O Hf O O O O O Hf O Hf O O Hf Hf O O Hf O O O O O O O O O Hf O O O O Hf O O Hf Hf Hf O O Hf O Hf Hf O O O O O Hf O V O O O O O O O O O V O O V O O O O O Mg V V O V Mg", "tags": "1000010001111101010001000001111010010001110111011001110010010001001010101112121211112221212222111111221111212121222121221211221211112222222211221111111111111111111111111", "positions_angstrom": [[5.446, 4.162, 10.464], [2.27, 1.735, 8.669], [4.449, 5.534, 6.471], [8.019, 7.15, 5.479], [8.524, 3.012, 6.703], [0.01, 5.159, 10.781], [5.318, 6.712, 5.73], [0.569, 9.319, 8.919], [6.514, 10.289, 7.969], [2.915, 0.794, 9.843], [2.4, 7.578, 12.074], [5.84, 8.616, 10.061], [0.966, 1.976, 11.944], [1.884, 10.264, 13.544], [6.81, 8.898, 8.786], [7.641, 4.98, 16.223], [5.598, 1.404, 6.106], [8.329, 9.04, 9.396], [6.651, 0.181, 6.371], [6.735, 7.722, 7.677], [9.37, 0.597, 8.122], [5.238, 4.0, 15.218], [8.494, 4.187, 7.816], [1.124, 5.967, 8.594], [9.398, 8.479, 7.17], [2.342, 7.92, 7.448], [1.857, 1.486, 7.081], [9.578, 3.867, 10.466], [4.237, 1.087, 10.757], [7.286, 9.751, 15.17], [5.13, 3.789, 13.642], [7.057, 4.287, 8.516], [2.05, 6.176, 12.956], [2.818, 5.676, 6.377], [5.484, 4.293, 8.861], [1.815, 3.289, 12.488], [4.62, 2.615, 6.604], [8.17, 0.663, 5.934], [8.886, 5.684, 7.4], [5.61, 7.752, 11.433], [1.747, 8.798, 12.859], [6.399, 6.357, 11.191], [1.88, 10.378, 6.849], [8.113, 4.28, 10.972], [1.721, 0.993, 10.908], [1.309, 5.875, 10.157], [4.791, 5.529, 8.067], [2.557, 4.699, 12.292], [6.284, 8.309, 12.783], [1.972, 9.331, 8.083], [1.638, 6.504, 7.128], [10.124, 2.576, 11.27], [0.788, 0.917, 13.142], [6.65, 4.784, 11.391], [9.27, 1.555, 6.799], [6.573, 7.714, 6.057], [1.556, 7.366, 10.713], [0.367, 1.914, 6.522], [4.869, 4.063, 5.872], [8.547, 9.852, 12.793], [4.868, 2.918, 8.205], [9.285, 6.987, 6.517], [3.149, 9.836, 9.075], [4.593, 2.407, 13.102], [9.59, 3.572, 8.844], [6.321, 9.27, 5.584], [4.572, 0.981, 12.37], [9.541, 9.507, 8.426], [3.991, 7.64, 11.732], [3.066, 2.214, 6.284], [2.595, 4.993, 10.69], [0.346, 6.641, 6.126], [4.609, 3.994, 20.375], [8.32, 3.815, 20.4], [10.105, 2.773, 20.617], [2.884, 0.377, 22.935], [6.465, 0.18, 20.8], [8.134, 9.469, 22.456], [6.339, 1.435, 19.15], [6.382, 7.064, 24.469], [10.022, 1.369, 19.116], [7.709, -0.186, 18.479], [5.986, 5.504, 20.737], [1.023, 4.111, 16.802], [9.883, 5.625, 22.946], [2.88, 4.251, 24.42], [8.137, 2.96, 24.042], [8.275, 7.83, 18.683], [4.635, 8.212, 24.04], [6.3, 7.793, 17.169], [1.135, 6.741, 22.654], [4.632, 1.496, 22.649], [4.634, 6.743, 22.651], [2.881, 9.501, 24.403], [1.199, 0.112, 19.207], [8.106, 9.238, 20.328], [2.758, 7.181, 17.189], [0.95, 2.813, 18.503], [10.257, 5.051, 15.162], [2.535, 4.547, 15.847], [9.882, 7.063, 24.469], [2.884, 5.624, 22.946], [2.79, 2.776, 20.565], [1.238, 4.065, 20.315], [4.67, -0.003, 18.911], [10.154, 0.374, 17.15], [6.383, 5.627, 22.943], [2.999, 1.236, 19.187], [9.887, 1.811, 24.463], [8.008, 5.287, 19.137], [8.134, 8.215, 24.041], [10.063, 5.481, 17.605], [8.139, 4.219, 22.463], [1.138, 1.495, 22.644], [1.129, 9.467, 22.456], [6.413, 2.927, 20.577], [6.386, 9.507, 24.412], [9.671, 0.143, 20.713], [4.639, 9.468, 22.457], [9.888, 4.253, 24.42], [1.013, 9.068, 20.435], [2.884, 1.807, 24.469], [1.954, 5.134, 18.57], [8.248, 2.321, 18.966], [4.629, 4.217, 22.464], [4.633, 2.96, 24.044], [2.796, 8.043, 20.398], [6.384, 4.254, 24.414], [4.573, 9.108, 20.357], [6.497, 6.614, 19.066], [7.879, 8.952, 16.962], [6.389, 8.115, 20.458], [8.132, 6.744, 22.652], [9.886, 0.376, 22.936], [6.384, 1.814, 24.465], [1.134, 8.211, 24.041], [6.384, 0.378, 22.938], [2.886, 7.061, 24.472], [9.883, 9.505, 24.411], [8.135, 1.495, 22.65], [3.034, 0.04, 20.868], [2.966, 5.38, 20.752], [1.136, 2.96, 24.042], [1.134, 4.216, 22.461], [2.546, 6.81, 18.867], [0.97, 7.533, 18.945], [4.466, 7.432, 18.821], [0.662, 2.385, 15.701], [6.474, 4.28, 12.911], [4.222, 9.433, 16.434], [3.401, 0.175, 13.134], [9.07, 7.537, 15.997], [4.592, 2.535, 18.897], [1.567, 10.089, 15.107], [4.475, 7.906, 16.74], [6.518, 2.562, 17.126], [10.049, 5.279, 20.77], [1.059, 0.843, 16.272], [6.061, 0.435, 12.614], [9.767, 8.117, 20.714], [4.524, 7.142, 15.228], [3.941, 4.8, 13.14], [2.457, 1.075, 17.162], [9.677, 6.594, 19.361], [7.113, 9.736, 13.438], [9.212, 5.84, 16.175], [5.467, 4.952, 18.013], [6.199, 4.103, 16.716], [3.181, 5.918, 14.804]]}, "run_times": ["melt and quench of 2 cells with the learned potential PET-MAD, 64 runs (169 atoms): 4,422 to 5,879 s each on 4 vCPUs (AMD EPYC).", "r²SCAN relaxation, 128 runs (169 atoms): 109 to 1,428 s each on 16 vCPUs (AMD EPYC, Intel Xeon).", "HSE06 single point, 4 runs (169 atoms): 686 to 1,022 s each on 16 vCPUs (AMD EPYC)."]}